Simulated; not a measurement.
{"formula": "MgPd2In2", "space_group": "P-3m1", "property": "optical response and colour of a metal", "method": {"name": "r²SCAN", "program": "dft", "known_error": "In our tests on 21 metals, its reflectance near 633 nm missed the measured one by 4 percentage points in the median, but by 19 to 28 in copper, TiN and AuAl₂, and in an earlier test by 38 in VN."}, "notes": ["The spectrum is that of independent particles, without local fields or spin–orbit coupling. The free electrons' damping isn't calculated, but taken as 0.1 eV. The transitions between bands are smeared by 0.1 eV, and their lifetimes, which would smooth peaks and dips, are left out.", "A reflectance is a flat surface's at normal incidence, and the colour is that of its mirror reflection in daylight. They and ε are means over polarisations. The film is free-standing and has that mean ε, and the sunlight is AM1.5G. The sphere is far smaller than the wavelength, and a value for a range is a mean over photon energy. The dip is the lowest clear local minimum from 390 to 750 nm, and its place is only rough.", "The lowest plasmon is taken as the first energy at which ε₁ rises through zero with an ε₂ under 2, or under 5 if that zero is sharp. The strongest peak of energy loss can lie far higher. Over 8 eV ε₁ often grazes zero, so the plasmon can be many eV wide, and another zero could have counted. Its energy hasn't been tested against measurement."], "structure": {"cell": {"a": 4.505, "c": 5.493}, "sites": [["Mg", "1a", 0, 0, 0], ["Pd", "2d", "1/3", "2/3", 0.1504], ["In", "2d", "1/3", "2/3", 0.6508]], "relaxed_in": "r²SCAN", "starting_structure": "a calculated one from the Alexandria database"}, "values": {"unscreened_plasma_energy_of_free_electrons_eV": 6.58, "least_unscreened_plasma_energy_over_polarisations_eV": 6.53, "polarisation_of_plasmon_and_onset": "none, as they are those of the mean ε", "lowest_plasmon_eV": 12.18, "interband_onset_eV": null, "reflectance_percent": {"450 nm": 50, "550 nm": 41, "633 nm": 39, "650 nm": 48}, "permittivity_at_633_nm": {"ε1": -2.2, "ε2": 7.7}, "dip_in_reflectance": {"wavelength_nm": 620, "reflectance_percent": 37}, "interband_ε2": {"0.5 eV": 18, "0.75 eV": 12, "1 eV": 16, "1.25 eV": 13, "1.5 eV": 7.3, "2 eV": 7.0, "3 eV": 13, "5 eV": 5.6}, "plasmonic_quality_−ε1/ε2_at_633_nm": 0.29, "colour_CIELAB": {"L*": 71, "a*": 0, "b*": -9, "C*": 9}, "sunlight_absorbed_by_an_opaque_piece_percent": 35, "daylight_through_a_10_nm_film_percent": 42, "width_of_hyperbolic_range_eV": 0.0, "absorption_of_a_small_sphere_in_water_um2_per_um3": {"400 to 700 nm": 21, "700 to 1350 nm": 6.9}, "mean_interband_ε2_from_800_to_2500_nm": 13}, "ground_state": {"method": "r²SCAN", "program": "dft", "energy_above_hull_meV_per_atom": 0, "magnetic_order": "none"}, "notes_on_the_results": {"notes": ["The free electrons' plasma energy is 6.58 eV (6.5 across c and 6.7 along c). The mean ε₁ first rises through zero at 2.08 eV, but with an ε₂ of 7.3 that is too damped to count as a plasmon. The lowest zero that is sharp, or has little loss, is the plasmon at 12.18 eV. By axis, the lowest plasmons are: none under 8 eV (a zero at 2.29 eV is too damped) across c and 1.95 eV along c.", "Up to 8 eV, the mean ε₂ of the transitions between bands has local peaks of 16 at 1.1 eV and 16 at 2.6 eV. It is already over 1 at 0.3 eV, the lowest energy that is looked at, so no onset is given. A clear window, in which it stays under 1 just above the plasmon, is looked for only where the plasmon lies under 5 eV.", "At 633 nm, by axis, ε is −3.5 + 11i across c and 0.37 + 1.9i along c. Depending on the polarisation, it reflects 51% across c and 15% along c, a contrast of 36 points.", "Between 0.5 and 5 eV, a small sphere of it in water absorbs with its most prominent peak at 1.85 eV, where its cross-section for each volume is 42 μm² per μm³ and ε is −3.4 + 2.2i for the polarisation that absorbs most. By 5 eV that cross-section has risen further, to 86. The sphere's plasmon needs ε₁ near −3.5 and a small ε₂.", "From 1.95 eV to 2.29 eV, ε₁ is negative for one polarisation and positive for another, and that is the widest of several such stretches. But to count as hyperbolic it has to be larger in size than ε₂ in both, and no such range is 0.05 eV wide. Within that stretch it comes nearest at 1.97 eV, where ε is −3.5 + 11i across c and 0.81 + 1.9i along c."]}, "run_times": {"this_property": ["r²SCAN single point with independent-particle optics (5 atoms, 800 k-points, 39 empty bands, k·p interpolation between the k-points): 39 min on 4 vCPUs (AMD EPYC)."]}}